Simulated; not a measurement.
{"material": "AlN with Zr on 12.5% of the cation sites and compensating vacancies on 4.17% of the cation sites, stress-free", "series": ["AlN with 6 X on cation sites and 2 cation vacancies, in a cell of 48 formula units, stress-free: the element X changes", "AlN with 3n Zr on cation sites and n cation vacancies, in a cell of 48 formula units, stress-free: the number n changes", "Wurtzites with 6 Zr on cation sites and 2 cation vacancies, in a cell of 48 formula units, stress-free: the host changes"], "method": "Plane-wave PAW DFT in our DFT code, with static nuclei, in a neutral periodic cell of 48 formula units, Al40Zr6N48. Structures were searched with the learned potential PET-MAD, which also proposed the steps, and relaxed on r²SCAN+rVV10's forces at the k-point (¼, ¼, ¼). Values in r²SCAN, PBEsol and LDA are each relaxed again in that functional, on its own lattice, and HSE06's are single points on the r²SCAN+rVV10 structures. Energies, gaps and charges are taken on four k-points that include Γ, after a search for lower electronic states, which also tries spin in the main method, and in the others if the gap is narrow. A gap is between the last filled and the first empty level there, a defect's included. The smooth cutoff is centred at 570 eV, or 510 eV in HSE06. The cell's size and c/a are free, and it keeps its hexagonal shape. The cations are in one fixed quasi-random arrangement. Coordinations are Hoppe's effective ones, with their weighted bond lengths. The dopants' and vacancies' sites aren't searched again in the reversed state, so it can differ in energy. Uniform reversal is a climbing elastic band on which the columns of atoms along c are held in step. The atoms are otherwise free. A barrier is its top over the starting state. That top wasn't tested for a second unstable direction, so a lower way may lie beside it. The polarisation is half the charge that a reversal moves along c, by Berry phases. Those phases, and the images' and the reversed state's energies, are at (¼, ¼, ¼). The steepest slope is the field along c at which the band's own path would run downhill throughout. Nothing is relaxed in a field, so it only estimates the intrinsic coercive field. Real films switch by nuclei and moving walls, at lower fields. The free path holds no atoms, and its barrier depends on the cell's size. It was searched with PET-MAD, on which its way between the saddles rests. The other methods have only the saddle that is highest in the main one.", "known_errors": ["The checks against measurements give mean differences, for r²SCAN+rVV10 unless another method is named. Our marks were set beforehand. A value's is in brackets, and changes between compositions or stresses have to be within 50% of their size, with 80% going the right way.", "The polarisation, against the remanent one of AlScN, AlBN, AlYN, AlGdN, GaScN and ZnMgO films: 7% off on 15 values (mark 10%); the changes are 37% off; 6 of 6 go the right way. This met our marks.", "The steepest slope of a uniform reversal's energy against its polarisation, in stress-free cells, against alloy films' coercive fields: 4.0 times as large on 9 values (mark 50%). This missed our marks. In clamped AlScN it's 6 times. Films switch by nuclei and moving walls.", "That slope's relative changes, against those of coercive fields: the changes are 39% off; 12 of 14 go the right way. This met our marks.", "Barriers have no measured values. Other dopants weren't checked, nor the effects of vacancies.", "VASP's r²SCAN+rVV10 differs by 1% on 6 barriers (of 228 meV per formula unit on average).", "In undoped crystals, on 24 barriers (of 409 meV per formula unit on average), the differences from the RPA are 3% for r²SCAN+rVV10, 4% for r²SCAN, 8% for PBEsol, 4% for LDA and 2% for HSE06.", "The free path is searched twice, the second time harder, and the lower sound one is kept. ", "Our DFT code warns that the Berry phases' mesh is coarse, but 2×2×4 k-points changed 7 polarisations by 0.2% at most.", "Another quasi-random arrangement of the dopants changed 12 uniform barriers by 4% on average, and 19 meV per formula unit at most."], "starting_state": {"r²SCAN+rVV10": {"a_A": 3.183, "c_A": 4.966, "c_over_a": 1.56, "mean_u": 0.3941, "least_and_most_buckling_of_a_column_A": [0.06, 0.61], "volume_per_cation_site_A3": 21.79, "by_element": {"Al": {"coordination": 4.0, "bond_A": 1.896, "bader_charge_e": 2.5}, "Zr": {"coordination": 4.1, "bond_A": 2.071, "bader_charge_e": 2.32}, "N": {"coordination": 3.7, "bond_A": 1.909, "bader_charge_e": -2.37}}}, "gap_eV": {"r²SCAN+rVV10": 2.8, "HSE06": 3.63}}, "uniform_reversal": {"by the layered hexagonal structure": {"motion": "Each buckled layer flattens, and buckles the other way.", "barrier_meV_per_formula_unit": {"r²SCAN+rVV10": 149.3, "r²SCAN": 158.2, "PBEsol": 115.4, "LDA": 113.5, "HSE06": 144.6}, "polarisation_uC_per_cm2": {"r²SCAN+rVV10": 117.4, "r²SCAN": 117.8, "PBEsol": 115.6, "LDA": 116.7}, "steepest_slope_as_a_field_there_and_back_MV_per_cm": {"r²SCAN+rVV10": [20.7, 20.4], "r²SCAN": [21.7, 21.4], "PBEsol": [16.8, 16.5], "LDA": [17.1, 16.7]}, "reversed_state's_energy_meV_per_formula_unit": {"r²SCAN+rVV10": 5.6, "r²SCAN": 5.2, "PBEsol": 5.3, "LDA": 6.0}, "r²SCAN+rVV10": {"anions'_mean_travel_against_the_cations_A": 1.078, "effective_charge_of_an_anion_over_that_travel_e": -2.96, "images": {"charge_switched_uC_per_cm2": [0.0, 7.5, 19.0, 36.2, 61.0, 94.2, 136.0, 162.7, 185.4, 204.3, 217.7, 227.4, 234.8], "energy_meV_per_formula_unit": [0.0, 10.1, 41.0, 86.3, 129.2, 147.9, 149.2, 142.0, 116.2, 76.6, 40.2, 15.2, 5.6], "largest_force_left_eV_per_A": 0.06}}, "top": {"r²SCAN+rVV10": {"a_A": 3.341, "c_A": 4.285, "c_over_a": 1.283, "mean_u": 0.5168, "least_and_most_buckling_of_a_column_A": [-0.11, -0.02], "volume_per_cation_site_A3": 20.71, "by_element": {"Al": {"coordination": 4.4, "bond_A": 1.943, "bader_charge_e": 2.52}, "Zr": {"coordination": 4.6, "bond_A": 2.084, "bader_charge_e": 2.32}, "N": {"coordination": 4.2, "bond_A": 1.958, "bader_charge_e": -2.39}}}, "gap_eV": {"r²SCAN+rVV10": 2.6, "HSE06": 3.37}}}}, "lowest_free_path_found": {"search": "PET-MAD relaxed 10 paths, towards 1 reversed state. The one that was kept, by its r²SCAN+rVV10 top, began as the route by the layered hexagonal structure, taken by single columns. It has 19 high summits in PET-MAD, of which r²SCAN+rVV10 refined 1.", "barrier_meV_per_formula_unit": {"r²SCAN+rVV10": 67.0, "r²SCAN": 64.6, "PBEsol": 65.8, "LDA": 68.1, "HSE06": 65.1}, "r²SCAN+rVV10": {"barrier_eV_per_cell": 3.22, "barrier_over_the_lowest_uniform_one": 0.45, "columns_at_the_top": {"under a fifth of the way": 6, "on their way": 3, "over four fifths of the way": 15}}, "top": {"r²SCAN+rVV10": {"a_A": 3.187, "c_A": 5.018, "c_over_a": 1.575, "mean_u": 0.5398, "least_and_most_buckling_of_a_column_A": [-0.65, 0.66], "volume_per_cation_site_A3": 22.07, "by_element": {"Al": {"coordination": 3.9, "bond_A": 1.89, "bader_charge_e": 2.5}, "Zr": {"coordination": 4.0, "bond_A": 2.068, "bader_charge_e": 2.32}, "N": {"coordination": 3.7, "bond_A": 1.904, "bader_charge_e": -2.37}}}, "gap_eV": {"r²SCAN+rVV10": 3.08, "HSE06": 3.88}}}, "changes": {"from": "AlN, stress-free", "the barrier to uniform reversal by the layered hexagonal structure, in meV per formula unit": {"r²SCAN+rVV10": -76.9, "r²SCAN": -76.6, "PBEsol": -79.1, "LDA": -80.6, "HSE06": -79.0, "methods_agree_on_the_sign": "yes"}, "the barrier on the lowest free path found, in meV per formula unit": {"r²SCAN+rVV10": -28.0, "r²SCAN": -26.8, "PBEsol": -26.7, "LDA": -27.9, "HSE06": -26.9, "methods_agree_on_the_sign": "yes"}, "the polarisation that reverses by the layered hexagonal structure, in μC/cm²": {"r²SCAN+rVV10": -17.6, "r²SCAN": -16.9, "PBEsol": -18.2, "LDA": -19.3, "methods_agree_on_the_sign": "yes"}}, "r²SCAN+rVV10_structure_at_the_top_by_the_layered_hexagonal_structure": {"cell_A": [[10.023, 0.0, 0.0], [0.0, 11.574, 0.0], [0.0, 0.0, 8.571]], "fractional_positions": {"Al": "0.9967 0.0010 0.9669; 0.1629 0.2487 0.9654; 0.0020 0.1622 0.2170; 0.1604 0.4157 0.2021; 0.9957 0.9991 0.4693; 0.1635 0.2508 0.4688; 0.0019 0.1650 0.7189; 0.1635 0.4132 0.7255; 0.0004 0.5023 0.9578; 0.1608 0.7512 0.9717; 0.9991 0.6689 0.2154; 0.1608 0.9181 0.2062; 0.0017 0.5024 0.4774; 0.1559 0.7512 0.4579; 0.9972 0.6684 0.7201; 0.1583 0.9188 0.7283; 0.3337 0.0006 0.9650; 0.5049 0.2516 0.0005; 0.3293 0.1673 0.2048; 0.5083 0.2476 0.4387; 0.3336 0.1682 0.7324; 0.3355 0.4990 0.9803; 0.5001 0.7580 0.9715; 0.3236 0.6755 0.2088; 0.4977 0.9202 0.2222; 0.5085 0.9170 0.7107; 0.6671 0.9986 0.9682; 0.8342 0.2440 0.9580; 0.6701 0.1542 0.2159; 0.6730 0.9996 0.4680; 0.8350 0.2429 0.4796; 0.6672 0.1597 0.7209; 0.8370 0.4161 0.7201; 0.6612 0.5037 0.9838; 0.8321 0.7507 0.9637; 0.8374 0.9181 0.2159; 0.6741 0.4969 0.4653; 0.8397 0.7522 0.4792; 0.6714 0.6702 0.7141; 0.8346 0.9177 0.7217", "Zr": "0.3307 0.0040 0.4716; 0.5084 0.4058 0.7273; 0.3404 0.4929 0.4354; 0.3371 0.6746 0.7085; 0.8361 0.4102 0.2198; 0.6554 0.6799 0.2456", "N": "0.0004 0.0005 0.2241; 0.1632 0.2509 0.2235; 0.0030 0.1632 0.4789; 0.1569 0.4116 0.4781; 0.9973 0.0024 0.7298; 0.1652 0.2485 0.7283; 0.9994 0.1656 0.9748; 0.1612 0.4142 0.9692; 0.0080 0.5068 0.2278; 0.1583 0.7559 0.2182; 0.9994 0.6656 0.4789; 0.1512 0.9110 0.4799; 0.0014 0.5016 0.7252; 0.1540 0.7572 0.7307; 0.9965 0.6656 0.9745; 0.1633 0.9185 0.9726; 0.3241 0.0016 0.2192; 0.5020 0.2226 0.2203; 0.3342 0.1836 0.4807; 0.5201 0.4067 0.4817; 0.3291 0.9991 0.7329; 0.5032 0.2317 0.7376; 0.3288 0.1684 0.9747; 0.5011 0.4162 0.9783; 0.3105 0.5098 0.2070; 0.4790 0.7618 0.2028; 0.3135 0.6661 0.4666; 0.5085 0.9304 0.4757; 0.3265 0.4942 0.7349; 0.5141 0.7580 0.7459; 0.3270 0.6693 0.9755; 0.4996 0.9260 0.9767; 0.6709 0.9919 0.2254; 0.8349 0.2319 0.2314; 0.6708 0.1640 0.4783; 0.8389 0.4115 0.4845; 0.6718 0.9979 0.7285; 0.8344 0.2478 0.7242; 0.6727 0.1639 0.9767; 0.8368 0.4124 0.9696; 0.6713 0.5047 0.2286; 0.8445 0.7580 0.2312; 0.6868 0.6574 0.4871; 0.8356 0.9172 0.4800; 0.6811 0.5051 0.7374; 0.8368 0.7536 0.7281; 0.6687 0.6694 0.9768; 0.8344 0.9160 0.9755"}}, "run_times": ["one route's r²SCAN+rVV10 relaxations and elastic bands in our DFT code, with starts and steps from PET-MAD (94 atoms): 808 s on 8 vCPUs (AMD EPYC).", "a search for paths with PET-MAD, and its r²SCAN+rVV10 saddles in our DFT code, 2 runs (94 atoms): 1,971 to 6,354 s each on 16 vCPUs (AMD EPYC).", "r²SCAN+rVV10 single points in our DFT code, with a search for lower electronic states and Bader charges (94 atoms): 330 s on 16 vCPUs (AMD EPYC).", "the phases, bands and saddle relaxed again in r²SCAN, in our DFT code, with steps from PET-MAD (94 atoms): 587 s on 8 vCPUs (AMD EPYC).", "r²SCAN single points in our DFT code, with a search for lower electronic states (94 atoms): 162 s on 16 vCPUs (AMD EPYC).", "the phases, bands and saddle relaxed again in PBEsol, in our DFT code, with steps from PET-MAD (94 atoms): 402 s on 8 vCPUs (AMD EPYC).", "PBEsol single points in our DFT code, with a search for lower electronic states (94 atoms): 52 s on 16 vCPUs (AMD EPYC).", "the phases, bands and saddle relaxed again in LDA, in our DFT code, with steps from PET-MAD (94 atoms): 489 s on 8 vCPUs (AMD EPYC).", "LDA single points in our DFT code, with a search for lower electronic states (94 atoms): 50 s on 16 vCPUs (AMD EPYC).", "HSE06 single points in our DFT code, with a search for lower electronic states (94 atoms): 37 s on one H200.", "r²SCAN+rVV10 single points in our DFT code, with a search for lower electronic states and Berry phases (94 atoms): 245 s on 16 vCPUs (AMD EPYC).", "r²SCAN single points in our DFT code, with a search for lower electronic states and Berry phases (94 atoms): 236 s on 16 vCPUs (AMD EPYC).", "PBEsol single points in our DFT code, with a search for lower electronic states and Berry phases (94 atoms): 67 s on 16 vCPUs (AMD EPYC).", "LDA single points in our DFT code, with a search for lower electronic states and Berry phases (94 atoms): 70 s on 16 vCPUs (AMD EPYC)."]}